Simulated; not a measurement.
{"formula": "C13H13F3N2O2", "space_group": "P-1", "property": "relaxed structure and formation energy", "method": {"name": "r²SCAN+rVV10", "program": "dft", "known_error": "On molecular and organic crystals with hydrogen in our tests, none with a Hubbard U, it put 14 formation energies 0.1 eV per atom below their measured enthalpies, and made volumes 5% too small, on average. Its competing phases and elements may have used any of our builds. Put on one zero, their energies agreed within 0.13 meV per atom in nine of ten, but about one magnetic run in fifty ended in another state."}, "notes": ["DFT took every step of the relaxation. No distortion of lower symmetry was looked for, except any that an order of spins or orbitals brings, so the crystal may be unstable against one.", "The hull is built from a list of measured and predicted phases of these elements, in the same method. Most of those were relaxed by a learned potential and then loosely by DFT, which in a few left the potential's cell as it was.", "The formation energy leaves out zero-point energy, which matters with so much hydrogen, and in our tests those of compounds rich in N–H bonds lay 0.06 to 0.19 eV per atom below their measured enthalpies.", "The cohesive energy is relative to free atoms, and not to free molecules.", "An organic compound can lie far above the hull and still keep, since its bonds change only over high barriers.", "The groups are judged by their atoms' distances, and leave out bonds to metals.", "A label such as C1 counts that element's sites, in the structure's order.", "The formation energy is relative to graphite, H₂ molecules, O₂ molecules, N₂ molecules and F₂ molecules.", "Our list of phases has no other structure of this formula, so none was compared.", "In a crystal of molecules, the gap in r²SCAN+rVV10 was typically 35 to 45% narrower than by G₀W₀ in our tests."], "caution": "Some of these results are doubtful; see the notes after them.", "values": {"formation_energy_eV_per_atom": -0.378, "energy_above_hull_meV_per_atom": 278, "cohesive_energy_eV_per_atom": 4.88, "band_gap_eV": 3.36, "gap_is_direct": false, "least_direct_gap_eV": 3.38, "density_g_per_cm3": 1.57, "volume_Å3_per_atom": 9.19, "magnetic_order": "none", "covalent_groups_of_non_metals_per_formula_unit": {"C13H13F3N2O2": 1}, "dimensions_of_bonding": 0, "is_polar": false, "nearest_neighbours_Å": {"H–N": 1.02, "C–H": 1.08, "C–O": 1.23, "C–F": 1.35, "C–N": 1.37, "C–C": 1.39}, "neighbours": {"C1": "2 H at 1.09 Å (108° apart), 1 O at 1.44 Å and 1 C at 1.50 Å (O–C–C 107°)", "C2 and C4": "3 H at 1.09 Å and 1 C at 1.48 to 1.50 Å", "C3": "2 O at 1.23 and 1.35 Å and 1 C at 1.44 Å", "C5, C7 and C10": "3 C at 1.39 to 1.49 Å", "C6 and C9": "1 N at 1.37 to 1.38 Å and 2 C at 1.39 to 1.48 Å", "C8, C11 and C13": "1 H at 1.08 Å and 2 C at 1.39 to 1.40 Å (C–C–C 117 to 121°)", "C12": "3 F (1 at 1.35 and 2 at 1.36 Å) and 1 C at 1.49 Å", "H1, H2, H3, H4, H5, H6, H7, H8, H10, H12 and H13": "1 C at 1.08 to 1.09 Å", "H9": "1 N at 1.02 Å, facing 1 O at 2.10 Å (N–H···O 138°)", "H11": "1 N at 1.02 Å, facing 1 N at 2.43 Å (N–H···N 117°)", "O1": "2 C at 1.35 and 1.44 Å (116° apart)", "O2": "1 C at 1.23 Å", "N1": "2 C at 1.37 and 1.38 Å and 1 N at 1.39 Å", "N2": "2 H at 1.02 Å (110° apart) and 1 N at 1.39 Å", "F1, F2 and F3": "1 C at 1.35 to 1.36 Å"}, "lowest_mixture_of_other_formulas": [{"formula": "C", "share_of_atoms": 0.394}, {"formula": "NH4HF2", "space_group": "Pmna", "share_of_atoms": 0.242, "formation_energy_eV_per_atom": -1.183, "structure_is_from": "the Materials Project"}, {"formula": "H2O", "space_group": "R-3", "share_of_atoms": 0.182, "formation_energy_eV_per_atom": -1.067, "structure_is_from": "the Materials Project"}, {"formula": "NH4F", "space_group": "P-43m", "share_of_atoms": 0.182, "formation_energy_eV_per_atom": -0.962, "structure_is_from": "our own calculations"}], "energy_above_that_mixture_meV_per_atom": 278}, "structure": {"cell": {"a": 7.206, "b": 7.877, "c": 10.763, "alpha": 93.95, "beta": 85.55, "gamma": 93.99}, "sites": [["C", "2i", -0.0054, 0.1997, 0.3229], ["C", "2i", 0.0571, 0.7245, 0.5481], ["C", "2i", 0.1155, 0.2966, 0.1281], ["C", "2i", 0.1679, 0.699, 0.223], ["C", "2i", 0.1978, 0.4378, 0.06], ["C", "2i", 0.2166, 0.6099, 0.1007], ["C", "2i", 0.2694, 0.4237, 0.9321], ["C", "2i", 0.2959, 0.288, 0.8439], ["C", "2i", 0.3258, 0.5911, 0.8981], ["C", "2i", 0.3773, 0.3229, 0.7263], ["C", "2i", 0.4063, 0.6267, 0.7805], ["C", "2i", 0.4022, 0.1766, 0.6322], ["C", "2i", 0.4314, 0.4897, 0.6944], ["H", "2i", 0.017, 0.7067, 0.2385], ["H", "2i", 0.0641, 0.34, 0.4934], ["H", "2i", 0.097, 0.1035, 0.323], ["H", "2i", 0.1262, 0.8594, 0.7224], ["H", "2i", 0.1128, 0.8251, 0.4884], ["H", "2i", 0.1633, 0.6329, 0.5509], ["H", "2i", 0.2334, 0.8278, 0.2262], ["H", "2i", 0.2116, 0.6287, 0.2979], ["H", "2i", 0.2121, 0.9354, 0.0015], ["H", "2i", 0.252, 0.1589, 0.8666], ["H", "2i", 0.4273, 0.9048, 0.94], ["H", "2i", 0.4498, 0.7552, 0.7557], ["H", "2i", 0.5032, 0.4879, 0.3974], ["O", "2i", 0.0756, 0.3374, 0.2503], ["O", "2i", 0.0833, 0.1524, 0.0809], ["N", "2i", 0.2905, 0.699, 1.002], ["N", "2i", 0.3309, 0.875, 1.0104], ["F", "2i", 0.2386, 0.1131, 0.5877], ["F", "2i", 0.5257, 0.9569, 0.3194], ["F", "2i", 0.5154, 0.2176, 0.5319]], "relaxed_in": "r²SCAN+rVV10", "before_relaxation": {"source": "a measured one from the Crystallography Open Database", "space_group": "P-1", "cell": {"a": 7.877, "b": 7.919, "c": 10.343, "alpha": 87.69, "beta": 89.89, "gamma": 85.03}, "sites": [["C", "2i", 0.0015, 0.1848, 0.3217], ["C", "2i", 0.05, 0.7431, 0.5501], ["C", "2i", 0.1253, 0.2802, 0.1259], ["C", "2i", 0.1289, 0.6777, 0.2033], ["C", "2i", 0.1994, 0.4186, 0.0558], ["C", "2i", 0.2001, 0.5865, 0.0896], ["C", "2i", 0.2819, 0.4035, 0.932], ["C", "2i", 0.3182, 0.2708, 0.8481], ["C", "2i", 0.331, 0.5652, 0.8954], ["C", "2i", 0.4002, 0.3049, 0.7329], ["C", "2i", 0.4152, 0.6, 0.7802], ["C", "2i", 0.4399, 0.1627, 0.644], ["C", "2i", 0.4491, 0.4677, 0.6989], ["H", "2i", 0.0053, 0.6714, 0.2065], ["H", "2i", 0.0512, 0.2894, 0.4945], ["H", "2i", 0.084, 0.084, 0.3348], ["H", "2i", 0.0995, 0.8492, 0.7242], ["H", "2i", 0.1036, 0.8288, 0.4969], ["H", "2i", 0.131, 0.643, 0.5645], ["H", "2i", 0.1539, 0.7968, 0.1956], ["H", "2i", 0.1808, 0.625, 0.2828], ["H", "2i", 0.2644, 0.9121, 0.046], ["H", "2i", 0.2873, 0.1599, 0.8699], ["H", "2i", 0.356, 0.8888, 0.9171], ["H", "2i", 0.4479, 0.7103, 0.7585], ["H", "2i", 0.494, 0.5136, 0.3808], ["O", "2i", 0.0787, 0.3174, 0.2474], ["O", "2i", 0.1055, 0.1437, 0.0807], ["N", "2i", 0.2796, 0.6724, 0.9922], ["N", "2i", 0.3029, 0.846, 0.9841], ["F", "2i", 0.3121, 0.067, 0.6302], ["F", "2i", 0.4339, 0.9483, 0.3109], ["F", "2i", 0.4866, 0.2111, 0.5285]]}}, "measured": ["Measured at 173 K: a = 7.877 Å, b = 7.919 Å, c = 10.343 Å, α = 87.69°, β = 89.89° and γ = 85.03° (Shi et al., Organic letters, 2017; COD 1547084). The relaxed volume is 5.6% smaller. In the measured cell, the relaxed fractional coordinates put the farthest atom 0.78 Å from its measured place. One C atom's 3 nearest F in the measured crystal lie at a mean of 1.32 Å, and in the relaxed one the same atoms lie at a mean of 1.35 Å. Either the calculation or the measurement may be at fault, since published coordinates are often much less sure than the cell."], "notes_on_the_results": {"notes": ["The crystal's relaxation moved far from the starting structure.", "Its volume ends 6% smaller and its cell's a ends 9% shorter than in the measured structure from which it began. The calculation leaves out thermal and zero-point expansion.", "The strongest bonds, judged by their lengths, form separate C₁₃H₁₃O₂N₂F₃ groups, and the shortest contact between those is H–O at 2.10 Å. Between atoms other than H it is O–N at 2.94 Å.", "Started from a learned potential's guess instead, DFT ends with 52 of the 66 atoms over 0.15 Å from the places that are given, by up to 0.95 Å for H, in a cell that is strained by up to 14%. That is 21 meV lower for all 66 atoms together, though on another k-mesh.", "The NH₄F in the mixture lies 11 meV per atom below a measured form, which is in space group P6_3mc (COD 2107259).", "No moments survive from a start with parallel spins.", "The band gap is indirect, from a point near k = (0.1, −0.32, 0.52) to the zone-boundary point k = (0.5, 0, 0.5). The least direct gap lies at a point near k = (0.2, −0.39, 0.41). Here k is in the reciprocal axes of the conventional cell."]}, "run_times": {"relaxation_and_ground_state": ["The learned potential PET-MAD, first guess at the structure, which DFT may not use (66 atoms): 75 s on 4 vCPUs (AMD EPYC).", "r²SCAN+rVV10 single point, 2 runs (66 atoms, 18 k-points, spin-polarised): 10 to 18 s each on 16 vCPUs.", "r²SCAN+rVV10 relaxation, 7 runs (66 atoms): from 7 s (12 k-points, 2 steps) to 1.9 min (18 k-points, 25 steps) on 16 vCPUs, summing to 6.7 min.", "r²SCAN+rVV10 single point with band energies, 2 runs (66 atoms, 18 k-points): 16 s (bands at 39 k-points) and 82 s (bands at 96 k-points) on 16 vCPUs.", "Together these used 2.4 vCPU-hours."]}}